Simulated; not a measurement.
{"formula": "Sr2Au3Sn", "space_group": "Imm2", "property": "relaxed structure and formation energy", "method": {"name": "r²SCAN", "program": "dft", "known_error": "On alloys and other crystals with few anions or none in our tests, it missed measured formation enthalpies by 0.05 eV per atom and volumes by 1.5% on average. Its competing phases and elements may have used any of our builds. Put on one zero, their energies agreed within 0.13 meV per atom in nine of ten, but about one magnetic run in fifty ended in another state."}, "notes": ["A learned potential took the relaxation's first steps, and DFT finished it. No distortion of lower symmetry was looked for, except any that an order of spins or orbitals brings, so the crystal may be unstable against one.", "The values with spin–orbit coupling rest on a further run, with no atom moved. All the others leave it out.", "The hull is built from a list of measured and predicted phases of these elements, in the same method. Most of those were relaxed by a learned potential and then loosely by DFT, which in a few left the potential's cell as it was.", "In our tests the cohesive energies of 22 transition metals missed by 0.4 eV per atom on average, and a compound carries its elements' errors in proportion.", "The states at the Fermi level are averaged over about 0.1 eV.", "A label such as Sr1 counts that element's sites, in the structure's order.", "The formation energy is relative to fcc Sr (ferromagnetic in r²SCAN, unlike the real metal; the moments lower that metal by about 8 meV per Sr atom), fcc Au and grey Sn.", "r²SCAN puts grey tin, the reference for Sn, about 0.1 eV per atom too far below white tin, the metal (against the real difference in Mehl et al., arXiv:2010.07168). So a metal's formation energy can be about 0.1 eV too high for each Sn atom, as our fit to measured intermetallics also finds, with a wide scatter. That changes its energy above the hull only where elemental Sn is a competing phase."], "structure": {"cell": {"a": 4.452, "b": 4.45, "c": 16.838}, "sites": [["Sr", "2a", 0, 0, 0], ["Sr", "2b", 0, 0.5, 0.2679], ["Au", "2a", 0, 0, 0.4257], ["Au", "2a", 0, 0, 0.5865], ["Au", "2b", 0, 0.5, 0.8325], ["Sn", "2b", 0, 0.5, 0.6706]], "relaxed_in": "r²SCAN", "before_relaxation": {"source": "a calculated one from the Alexandria database", "space_group": "Imm2", "cell": {"a": 4.389, "b": 4.457, "c": 17.38}, "sites": [["Sr", "2a", 0, 0, 0], ["Sr", "2b", 0, 0.5, 0.2698], ["Au", "2a", 0, 0, 0.4276], ["Au", "2a", 0, 0, 0.5856], ["Au", "2b", 0, 0.5, 0.8309], ["Sn", "2b", 0, 0.5, 0.6714]]}}, "values": {"formation_energy_eV_per_atom": -0.718, "energy_above_hull_meV_per_atom": 85, "cohesive_energy_eV_per_atom": 3.57, "band_gap_eV": 0.0, "states_at_fermi_level_per_eV_per_atom": 0.53, "unenhanced_sommerfeld_coefficient_mJ_per_K2_per_mol_of_atoms": 1.24, "density_g_per_cm3": 8.81, "volume_Å3_per_atom": 27.79, "magnetic_order": "none", "formation_energy_with_spin_orbit_eV_per_atom": -0.722, "band_gap_with_spin_orbit_eV": 0.0, "states_at_fermi_level_with_spin_orbit_per_eV_per_atom": 0.52, "dimensions_of_bonding": 3, "is_polar": true, "nearest_neighbours_Å": {"Au–Sn": 2.64, "Au–Au": 2.71, "Sr–Au": 3.33}, "neighbours": {"Sr1": "10 Au (4 at 3.39, 4 at 3.47 and 2 at 3.59 Å) and 2 Sn at 3.63 Å", "Sr2": "8 Au (4 at 3.33, 2 at 3.46 and 2 at 3.78 Å) and 4 Sn at 3.55 Å", "Au1": "3 Au (1 at 2.71 and 2 at 2.72 Å) and 6 Sr (4 at 3.39 and 2 at 3.46 Å)", "Au2": "2 Sn at 2.64 Å, 1 Au at 2.71 Å and 6 Sr (4 at 3.47 and 2 at 3.78 Å)", "Au3": "2 Au at 2.72 Å, 1 Sn at 2.72 Å and 6 Sr (4 at 3.33 and 2 at 3.59 Å)", "Sn": "3 Au (2 at 2.64 and 1 at 2.72 Å) and 6 Sr (4 at 3.55 and 2 at 3.63 Å)"}, "lowest_mixture_of_other_formulas": [{"formula": "SrAu2", "space_group": "Imma", "share_of_atoms": 0.5, "formation_energy_eV_per_atom": -0.793, "structure_is_from": "the Materials Project"}, {"formula": "SrAuSn", "space_group": "Pnma", "share_of_atoms": 0.5, "formation_energy_eV_per_atom": -0.815, "structure_is_from": "the Materials Project"}], "energy_above_that_mixture_meV_per_atom": 85}, "notes_on_the_results": {"notes": ["Another structure of this formula, one from Alexandria in space group Pmm2, lies 50 meV per atom below the crystal. That structure has a formation energy of −0.768 eV per atom and 26.3 Å³ per atom, and is listed with 6 atoms in its primitive cell. On its own mesh of k-points, that structure's gap is zero in r²SCAN.", "No lower state came from starting with parallel spins."]}, "run_times": {"relaxation_and_ground_state": ["The learned potential PET-MAD, first guess at the structure, which DFT may not use (6 atoms): 8 s on 4 vCPUs (AMD EPYC).", "r²SCAN single point, 5 runs (6 atoms): from 12 s (240 k-points, light settings) to 25 s (512 k-points) on 4 vCPUs (Intel Xeon), summing to 94 s.", "r²SCAN relaxation (6 atoms, 243 k-points, 7 steps): 42 s on 4 vCPUs (Intel Xeon).", "r²SCAN relaxation (6 atoms, 512 k-points, 8 steps): 33 s on 16 vCPUs (Intel Xeon).", "r²SCAN single point with band energies (6 atoms, 320 k-points, bands at 238 k-points): 18 s on 16 vCPUs (Intel Xeon).", "r²SCAN single point with density of states (6 atoms, 147 k-points, 1,176-point k-mesh for the density of states): 42 s on 4 vCPUs (Intel Xeon).", "r²SCAN+SOC single point with density of states (6 atoms, 147 k-points, 1,176-point k-mesh for the density of states): 49 s on 16 vCPUs (Intel Xeon).", "Together these used 39 vCPU-minutes."]}}